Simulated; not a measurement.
{"subject": "A step of wet etching: the Si–C bond of Si(OH)₃–CF₃, attacked in water by OH⁻, with 3 further water molecules", "context": "The cluster is a free molecule that stands for one site of a low-k film, as made or after a plasma, with no lattice to hold it. The etchant is met in TMAH, KOH and ammonia baths. Clusters and etchants are crossed systematically, so this needn't be a workable etch, and one step's rate isn't a film's etch rate.", "cluster_smiles": "O[Si:1](O)(O)[C:2](F)(F)F", "etchant_smiles": "[OH-:3]", "numbered_atoms": "1 is the centre, 2 leaves it, and 3 or an atom like it attacks. Protons on N, O, S and halogens are free to move, so the names are of the starting forms.", "total_charge": -1, "method": {"search": "A learned potential (OrbMol-v2), with a correction for the solvent that we fitted to DFT, searched at random for the complexes, intermediates and saddles, with protons passing directly or by way of the other molecules. It kept only paths on which the named etchant breaks the named bond, though a water may bind the centre too, and which leave the cluster's other bonds whole. So an attack by another of the molecules, on another bond or on a capping group may be faster. Most of that search ran on a quicker network that we taught to copy the potential, which then refined the lowest. All structures are closed shells, so no path by way of radicals, or of the solid's own electrons and holes, was searched.", "structures_and_vibrations": "B3LYP-D4 in PySCF, in a C-PCM continuum of water with SMD's radii (but at least 2 Å for metals), then converged the lowest candidates, followed each saddle downhill to both its ends by relaxations in short steps, and gave the vibrations, by differences of its forces. Its basis is def2-SVP on H to F, and def2-TZVP on heavier atoms without the main groups' f functions, with diffuse functions on N, chalcogens and halogens. Every structure, vibration and energy here is from DFT or beyond. ", "energies": "Final energies are single points by PySCF, in the def2-TZVPD basis with density fitting, in SMD's continuum of water at 25 °C, with SMD18's radii for Br and I and at least 2 Å for each metal. Elements past Kr have def2's scalar-relativistic core potentials, and there is no other relativity, no spin–orbit coupling and no counterpoise correction. The second continuum is C-PCM, with 1.2 times the van der Waals radii (1.32 Å for H, and at least 2.4 Å for metals) and no surface tensions. The values in a vacuum are on the same structures. There most ions with two or more negative charges don't bind their last electrons, which only the basis holds in. CCSD(T) is a composite estimate of its basis limit in a vacuum, with ωB97M-V's solvation energy added: Hartree–Fock in quadruple zeta, MP2's correlation extrapolated from triple and quadruple zeta (both by PySCF), and Psi4's DLPNO-CCSD(T) less its local MP2 in triple zeta, with its normal cut-offs, but for a tight one on pairs and looser ones on triples. The bases are jun-cc-pV(n+d)Z for H, B to F and Al to Cl, cc-pwCVnZ for the d block, and aug-cc-pwCVnZ less its highest diffuse shell for the heavier p block, with core potentials from Cu on. The d block's outer cores and the heavier p block's d shells are correlated, and other cores are frozen. On 14 small reactions of ours, the local approximation was 0.014 eV (0.6% of their mean size) from canonical CCSD(T) on average, and at most 0.04 eV (3%), and bound every complex a little too weakly.", "charges_and_bond_orders": "Charges, Wiberg's bond orders (both in intrinsic atomic orbitals) and frontier levels are ωB97M-V's in SMD. Atoms are numbered by their lines in that point's own structure, and angles are in degrees.", "free_energies": "A free energy adds to each method's energy the zero-point and thermal terms of a rigid rotor and harmonic oscillator, with Grimme's free-rotor entropy for soft modes, at 1 mol/L. Each state is the lowest arrangement that was found for it, with no symmetry number or entropy of conformers, so values are for one bond. Changes of conformer and of hydrogen bonds, the moves of protons away from an intermediate's centre or within the reactants' and products' complexes, and a metal's uptake of water are all taken to be fast.", "barriers_and_rates": "The barrier is the largest rise in free energy along the path, from the separate reactants, their complex, or any intermediate that is reached before that rise's top. B3LYP-D4, with estimated thermal terms, judges which minima off the path are so reached. But where such a minimum seemed deep enough to raise the barrier, and its way in lay within about 30 kJ/mol of that top, ωB97M-V at 25 °C settles it for all methods. Every method's barrier is along the path that is lowest by ωB97M-V, which needn't be its own lowest. Rates are Eyring's, with no tunnelling or recrossing. The continuum is that of pure water at 25 °C at every temperature, which is a rough stand-in for a hot or concentrated bath, and its own entropy is counted in the energy. Bringing molecules together costs a gas's entropy here, so a barrier from the separate reactants probably grows too fast with temperature, by roughly 15 kJ/mol in 100 K, and these rates give no reliable activation energy."}, "known_errors": "These calculations missed their check against measurements, in every method. On 31 measured rates of molecules in water, ωB97M-V's barriers are 13 kJ/mol (17%) off on average, which is over a hundredfold in rate. It orders 49 of 53 clearly different pairs of molecules' rates rightly, but its differences are about as far off as the measured ones are large. Against 19 etch rates of Si, Ge and their compounds, each taken as one site's barrier, it's 27 kJ/mol (30%) off, and orders only 16 of 21 clear pairs rightly, so it doesn't predict selectivities. Its 22 activation energies are 30 kJ/mol (51%) too low on average. No molecule tested an oxidation, fluoride's attack on Si, or any bond of Si or Ge but Si–O, and nothing tested HfO₂, ZrO₂, a low-k film or any III–V compound but AlN. Water's own path also runs in such a bath, so a barrier above water's doesn't mean that this etchant slows the step. In our own tests, three new searches in place of the one, with an earlier and less thorough way of following them up, moved 102 barriers by 4 kJ/mol (6%) on average, 13 of them by over 10, and by at most 26. Converging and vibrating the structures again in a triple-zeta basis on every atom moved 21 smaller cases' barriers by 1.2 kJ/mol (1.4%) on average, and by at most 4. The forces leave out the grid's response. Adding it, on a finer grid, moved 34 structures' free energies by 0.3 kJ/mol on average (0.4% of a typical barrier), and by at most 3.", "separate_reactants": {"about": "The zero of every level is the cluster alone at 1 mol/L, and the etchant together with its waters at 1 mol/L, each in the continuum.", "cluster": {"centre": "Si2", "centre's_charge": 1.83, "centre's_neighbours": [{"atoms": "Si2–C5", "group": "C(F)(F)(F), which leaves", "length_ang": 1.929, "bond_order": 0.67, "charge": 0.56}, {"atoms": "Si2–O1", "group": "OH", "length_ang": 1.621, "bond_order": 0.77, "charge": -0.91, "hydrogen_bonds_accepted": 0, "angle_from_the_leaving_atom": 109}, {"atoms": "Si2–O3", "group": "OH", "length_ang": 1.624, "bond_order": 0.77, "charge": -0.91, "hydrogen_bonds_accepted": 0, "angle_from_the_leaving_atom": 108}, {"atoms": "Si2–O4", "group": "OH", "length_ang": 1.619, "bond_order": 0.79, "charge": -0.9, "hydrogen_bonds_accepted": 0, "angle_from_the_leaving_atom": 102}], "highest_filled_eV": -11.665, "lowest_empty_eV": 0.668, "imaginary_modes_counted_as_real_per_cm": ["15i"]}, "etchant_with_its_waters": {"molecules": "OH⁻ + 3 H₂O", "highest_filled_eV": -9.85}}, "mechanism": "associative: the centre takes a new group, and the bond breaks afterwards", "lowest_path_found": [{"point": "the reactants' complex", "molecules": "SiCH₂O₃F₃⁻ + 4 H₂O", "free_energy_at_25_C_kJ_per_mol": {"ωB97M-V": -33.8, "PBE0-D3(BJ)": -34.5, "r²SCAN-D4": -38.4, "LC-ωPBE-D3(BJ)": -26.9, "ωB97M-V in C-PCM": -40.7}, "energy_without_thermal_terms_by_ωB97M-V_kJ_per_mol": -112.8, "centre": "Si2", "centre's_charge": 1.76, "centre's_neighbours": [{"atoms": "Si2–C5", "group": "C(F)(F)(F), which leaves", "length_ang": 1.946, "bond_order": 0.61, "charge": 0.53}, {"atoms": "Si2–O1", "group": "OH", "length_ang": 1.64, "bond_order": 0.74, "charge": -0.94, "hydrogen_bonds_accepted": 0, "angle_from_the_leaving_atom": 105}, {"atoms": "Si2–O3", "group": "O", "length_ang": 1.58, "bond_order": 0.97, "charge": -1.08, "hydrogen_bonds_accepted": 2, "angle_from_the_leaving_atom": 107}, {"atoms": "Si2–O4", "group": "OH", "length_ang": 1.64, "bond_order": 0.74, "charge": -0.94, "hydrogen_bonds_accepted": 0, "angle_from_the_leaving_atom": 105}]}, {"point": "saddle 1", "what": "Between the two ends of its descents, Si2–O9 forms and H16 moves from O9 to O10.", "unstable_mode_per_cm": "142i", "that_mode_mostly_changes": ["Si2–O9"], "free_energy_at_25_C_kJ_per_mol": {"ωB97M-V": 16.2, "PBE0-D3(BJ)": 19.5, "r²SCAN-D4": 9.5, "LC-ωPBE-D3(BJ)": 24.4, "ωB97M-V in C-PCM": 7.7}, "energy_without_thermal_terms_by_ωB97M-V_kJ_per_mol": -64.7, "centre": "Si2", "centre's_charge": 1.75, "centre's_neighbours": [{"atoms": "Si2–C5", "group": "C(F)(F)(F), which leaves", "length_ang": 1.957, "bond_order": 0.64, "charge": 0.56}, {"atoms": "Si2–O1", "group": "OH", "length_ang": 1.631, "bond_order": 0.77, "charge": -0.94, "hydrogen_bonds_accepted": 0, "angle_from_the_leaving_atom": 96}, {"atoms": "Si2–O3", "group": "OH", "length_ang": 1.653, "bond_order": 0.72, "charge": -0.92, "hydrogen_bonds_accepted": 0, "angle_from_the_leaving_atom": 94}, {"atoms": "Si2–O4", "group": "OH", "length_ang": 1.628, "bond_order": 0.78, "charge": -0.94, "hydrogen_bonds_accepted": 0, "angle_from_the_leaving_atom": 97}, {"atoms": "Si2–O9", "group": "OH₂", "length_ang": 2.331, "bond_order": 0.2, "charge": -0.78, "hydrogen_bonds_accepted": 0, "angle_from_the_leaving_atom": 175}], "other_changing_bonds": [{"atoms": "O9–H16", "length_ang": 1.034, "bond_order": 0.65}, {"atoms": "O10–H16", "length_ang": 1.525, "bond_order": 0.21}]}, {"point": "intermediate 1", "what": "an adduct", "molecules": "SiCH₄O₄F₃⁻ + 3 H₂O", "free_energy_at_25_C_kJ_per_mol": {"ωB97M-V": -41.2, "PBE0-D3(BJ)": -28.5, "r²SCAN-D4": -36.8, "LC-ωPBE-D3(BJ)": -30.5, "ωB97M-V in C-PCM": -41.8}, "energy_without_thermal_terms_by_ωB97M-V_kJ_per_mol": -129.6, "centre": "Si2", "centre's_charge": 1.74, "centre's_neighbours": [{"atoms": "Si2–C5", "group": "C(F)(F)(F), which leaves", "length_ang": 2.009, "bond_order": 0.58, "charge": 0.55}, {"atoms": "Si2–O1", "group": "OH", "length_ang": 1.671, "bond_order": 0.7, "charge": -0.94, "hydrogen_bonds_accepted": 0, "angle_from_the_leaving_atom": 88}, {"atoms": "Si2–O3", "group": "OH", "length_ang": 1.692, "bond_order": 0.67, "charge": -0.93, "hydrogen_bonds_accepted": 0, "angle_from_the_leaving_atom": 87}, {"atoms": "Si2–O4", "group": "OH", "length_ang": 1.691, "bond_order": 0.67, "charge": -0.93, "hydrogen_bonds_accepted": 0, "angle_from_the_leaving_atom": 87}, {"atoms": "Si2–O9", "group": "OH", "length_ang": 1.798, "bond_order": 0.52, "charge": -0.86, "hydrogen_bonds_accepted": 2, "angle_from_the_leaving_atom": 180}]}, {"point": "saddle 2", "what": "Between the two ends of its descents, Si2–C5 breaks and H14 moves from O3 to C5.", "unstable_mode_per_cm": "99i", "that_mode_mostly_changes": ["Si2–C5", "C5–H14"], "free_energy_at_25_C_kJ_per_mol": {"ωB97M-V": -1.6, "PBE0-D3(BJ)": 14.4, "r²SCAN-D4": 7.0, "LC-ωPBE-D3(BJ)": 18.4, "ωB97M-V in C-PCM": -9.4}, "energy_without_thermal_terms_by_ωB97M-V_kJ_per_mol": -81.7, "centre": "Si2", "centre's_charge": 1.88, "centre's_neighbours": [{"atoms": "Si2–C5", "group": "C(F)(F)(F), which leaves", "length_ang": 2.835, "bond_order": 0.17, "charge": 0.36}, {"atoms": "Si2–O1", "group": "OH", "length_ang": 1.659, "bond_order": 0.69, "charge": -0.89, "hydrogen_bonds_accepted": 1, "angle_from_the_leaving_atom": 77}, {"atoms": "Si2–O3", "group": "OH", "length_ang": 1.646, "bond_order": 0.73, "charge": -0.92, "hydrogen_bonds_accepted": 0, "angle_from_the_leaving_atom": 79}, {"atoms": "Si2–O4", "group": "OH", "length_ang": 1.641, "bond_order": 0.74, "charge": -0.95, "hydrogen_bonds_accepted": 0, "angle_from_the_leaving_atom": 179}, {"atoms": "Si2–O9", "group": "OH", "length_ang": 1.659, "bond_order": 0.69, "charge": -0.89, "hydrogen_bonds_accepted": 1, "angle_from_the_leaving_atom": 77}], "other_changing_bonds": [{"atoms": "C5–H14", "length_ang": 2.384, "bond_order": 0}]}, {"point": "the products' complex", "molecules": "SiH₃O₄⁻ + CHF₃ + 3 H₂O", "free_energy_at_25_C_kJ_per_mol": {"ωB97M-V": -127.8, "PBE0-D3(BJ)": -123.3, "r²SCAN-D4": -129.3, "LC-ωPBE-D3(BJ)": -121.5, "ωB97M-V in C-PCM": -125.1}, "energy_without_thermal_terms_by_ωB97M-V_kJ_per_mol": -202.5, "centre": "Si2", "centre's_charge": 1.87, "centre's_neighbours": [{"atoms": "Si2–C5", "group": "CH(F)(F)(F), which leaves", "length_ang": 3.847, "bond_order": 0, "charge": 0.82}, {"atoms": "Si2–O1", "group": "OH", "length_ang": 1.663, "bond_order": 0.7, "charge": -0.93, "hydrogen_bonds_accepted": 0}, {"atoms": "Si2–O3", "group": "O", "length_ang": 1.585, "bond_order": 0.95, "charge": -1.09, "hydrogen_bonds_accepted": 3}, {"atoms": "Si2–O4", "group": "OH", "length_ang": 1.651, "bond_order": 0.72, "charge": -0.96, "hydrogen_bonds_accepted": 0}, {"atoms": "Si2–O9", "group": "OH", "length_ang": 1.668, "bond_order": 0.69, "charge": -0.93, "hydrogen_bonds_accepted": 0}]}], "barrier": {"at_25_C_kJ_per_mol": {"ωB97M-V": 50.0, "PBE0-D3(BJ)": 54.0, "r²SCAN-D4": 48.0, "LC-ωPBE-D3(BJ)": 51.3, "ωB97M-V in C-PCM": 48.4}, "range_over_the_methods_kJ_per_mol": 6.0, "that_range_as_percent_of_ωB97M-V's_barrier": 12, "by_ωB97M-V_it_runs": "from the reactants' complex to saddle 1", "its_parts_by_ωB97M-V_kJ_per_mol": {"energy_in_a_vacuum": 52.2, "the_continuum": -4.1, "zero_point_energy": -4.9, "thermal_enthalpy": -4.6, "minus_T_times_entropy": 11.3}, "the_same_rise_by_the_structures'_B3LYP-D4_kJ_per_mol": 63.6}, "rates": [{"celsius": 25, "barrier_by_ωB97M-V_kJ_per_mol": 50.0, "log10_of_the_rate_per_second_with_1_mol_per_L_of_etchant": {"ωB97M-V": 4.0, "PBE0-D3(BJ)": 3.3, "r²SCAN-D4": 4.4, "LC-ωPBE-D3(BJ)": 3.8, "ωB97M-V in C-PCM": 4.3}, "log10_of_the_dilute_rate_constant_from_the_separate_reactants_by_ωB97M-V_L_per_mol_s": 10.0}, {"celsius": 80, "barrier_by_ωB97M-V_kJ_per_mol": 51.7, "log10_of_the_rate_per_second_with_1_mol_per_L_of_etchant": {"ωB97M-V": 5.2, "PBE0-D3(BJ)": 4.6, "r²SCAN-D4": 5.5, "LC-ωPBE-D3(BJ)": 5.0, "ωB97M-V in C-PCM": 5.5}}], "net_reaction": {"about": "That bond's reaction with the neutral reagent, between separate molecules in the continuum with no explicit water, each at 1 mol/L but for water, which is pure. Against eight measured equilibria, ωB97M-V's net reactions are 28 kJ/mol (109%) too favourable for the four in which HF replaces a borate's OH, and 6 (47%) off on average for the rest.", "smiles": "O + O[Si](O)(O)C(F)(F)F >> FC(F)F + O[Si](O)(O)O", "free_energy_at_25_C_kJ_per_mol": {"ωB97M-V": -135.0, "PBE0-D3(BJ)": -134.2, "r²SCAN-D4": -136.5, "LC-ωPBE-D3(BJ)": -134.4, "CCSD(T)": -138.6, "ωB97M-V in C-PCM": -136.5}, "energy_without_thermal_terms_by_ωB97M-V_kJ_per_mol": -129.1}, "other_saddles_or_held_points": {"about": "These are the structures' own B3LYP-D4 energies, with no thermal terms, above the reactants' complex. None is on the paths above.", "list": [{"between": ["intermediate 1", "an adduct"], "is_a_saddle": true, "energy_kJ_per_mol": 71.5, "changing_bonds_ang": ["O–H 1.06", "O–H 1.23", "O–H 1.19", "O–H 1.45"]}]}, "starts_in_the_search": 9328, "series": ["Si(OH)₃ bound to an organic group, in which what changes is the group that leaves", "Si(OH)₃–CF₃ with each etchant"], "structures_ang": {"the separate cluster": ["O 1.737 0.547 -0.503", "Si 0.189 0.485 -0.024", "O -0.746 1.126 -1.187", "O 0.021 1.094 1.466", "C -0.323 -1.358 0.226", "F -0.157 -2.086 -0.911", "F 0.399 -1.987 1.188", "F -1.629 -1.496 0.579", "H 1.983 0.428 -1.434", "H -1.704 1.227 -1.068", "H 0.230 2.020 1.668"], "the reactants' complex": ["O -0.193 -1.161 -1.977", "Si 0.045 -0.827 -0.389", "O 0.561 0.619 -0.018", "O 0.906 -2.105 0.172", "C -1.714 -1.028 0.421", "F -2.294 -2.249 0.217", "F -1.699 -0.860 1.779", "F -2.621 -0.116 -0.047", "O -0.271 2.654 -1.454", "O -1.149 0.952 -3.391", "O 1.563 0.976 2.384", "O 1.883 -1.711 2.673", "H -0.567 -0.430 -2.536", "H 0.085 1.904 -0.879", "H 1.295 -2.021 1.082", "H 0.507 3.165 -1.722", "H -2.118 0.981 -3.410", "H -0.880 1.663 -2.752", "H 0.861 1.333 2.948", "H 1.151 0.889 1.467", "H 1.823 -0.719 2.678", "H 2.827 -1.910 2.756"], "saddle 1": ["O -1.673 -0.052 0.249", "Si -0.577 1.076 0.681", "O -0.661 2.575 -0.012", "O 0.818 0.624 1.386", "C -1.488 1.643 2.318", "F -2.754 2.123 2.109", "F -1.636 0.641 3.237", "F -0.837 2.645 2.988", "O 0.496 0.605 -1.334", "O 1.302 -1.813 -1.540", "O -1.252 -2.168 -1.338", "O 2.725 -0.975 0.431", "H -1.484 -0.790 -0.396", "H -0.116 0.737 -2.074", "H 1.517 0.044 0.971", "H 0.847 -0.360 -1.462", "H -0.172 2.705 -0.837", "H 1.750 -1.999 -2.378", "H -0.247 -2.106 -1.494", "H -1.656 -2.063 -2.212", "H 2.236 -1.396 -0.361", "H 2.863 -1.693 1.066"], "intermediate 1": ["O 0.570 -1.276 -0.234", "Si 0.825 -0.059 0.882", "O 0.022 -0.078 2.371", "O 2.047 1.082 0.630", "C 2.220 -1.220 1.741", "F 3.269 -1.566 0.917", "F 1.750 -2.429 2.204", "F 2.833 -0.658 2.840", "O -0.431 0.978 0.119", "O -1.300 -1.079 -2.400", "O -0.171 1.486 -2.539", "O -2.887 -0.124 -0.273", "H -0.086 -1.147 -0.951", "H -0.836 0.370 2.377", "H 1.774 1.864 0.130", "H -0.561 1.828 0.566", "H -2.012 -0.862 -1.760", "H -0.951 -0.196 -2.655", "H -0.780 2.202 -2.774", "H -0.251 1.390 -1.554", "H -3.029 -0.799 0.407", "H -2.015 0.291 -0.044"], "saddle 2": ["O -0.285 0.294 1.412", "Si 0.735 -0.706 0.567", "O 1.487 -1.890 1.427", "O 2.016 0.260 0.225", "C -1.455 -2.396 1.187", "F -2.148 -2.748 0.000", "F -2.451 -1.648 1.869", "F -1.483 -3.602 1.894", "O 0.162 -1.129 -0.932", "O 1.393 2.489 -1.234", "O 0.129 0.732 -2.989", "O -0.629 2.930 0.632", "H -1.120 -0.106 1.705", "H 0.862 -2.572 1.719", "H 1.846 1.084 -0.298", "H -0.621 -1.704 -0.936", "H 0.668 2.778 -0.633", "H 0.940 1.981 -1.946", "H 0.711 0.423 -3.700", "H 0.142 0.010 -2.317", "H -0.533 2.014 0.982", "H -0.368 3.508 1.364"], "the products' complex": ["O 2.584 0.432 -1.166", "Si 1.252 1.021 -0.362", "O 0.789 0.160 0.886", "O 0.167 1.090 -1.605", "C -0.938 -2.131 -0.620", "F -2.095 -1.679 -1.141", "F -1.227 -3.218 0.123", "F -0.161 -2.535 -1.646", "O 1.589 2.567 0.166", "O 1.950 -2.147 1.445", "O -1.681 0.427 1.696", "O -2.387 1.536 -0.689", "H 3.382 0.293 -0.636", "H -0.433 -1.358 -0.024", "H -0.766 1.280 -1.341", "H 1.851 3.205 -0.513", "H 1.813 -2.704 0.666", "H 1.514 -1.273 1.212", "H -1.697 1.026 2.457", "H -0.705 0.340 1.441", "H -2.232 1.189 0.229", "H -2.571 2.480 -0.576"]}, "run_times": ["search by a learned potential (OrbMol-v2) plus a model of solvation, 3 runs (11 to 22 atoms): 41 to 996 s each on 16 vCPUs (AMD EPYC).", "convergence of saddles, with the descents to their ends, by B3LYP-D4 in C-PCM water, in PySCF, 4 runs (22 atoms): 396 to 1,140 s each on 8 vCPUs (AMD EPYC, Intel Xeon).", "relaxation of the lowest candidates by B3LYP-D4 in C-PCM water, in PySCF, 3 runs (22 atoms): 279 to 495 s each on 8 vCPUs (AMD EPYC).", "vibrations by B3LYP-D4 in C-PCM water, in PySCF, 5 runs (22 atoms): 348 to 568 s each on 16 vCPUs (AMD EPYC, Intel Xeon).", "relaxation of the lowest candidates by B3LYP-D4 in C-PCM water, in PySCF, 5 runs (3 to 11 atoms): 15 to 108 s each on 4 vCPUs (AMD EPYC).", "vibrations by B3LYP-D4 in C-PCM water, in PySCF, 5 runs (3 to 11 atoms): 7 to 277 s each on 4 vCPUs (AMD EPYC, Intel Xeon).", "search by a learned potential (OrbMol-v2) plus a model of solvation, 3 runs (3 to 9 atoms): 10 to 208 s each on 4 vCPUs (AMD EPYC).", "def2-TZVPD single points in PySCF, in four functionals in SMD water, and in ωB97M-V also in C-PCM and a vacuum, 10 runs (3 to 22 atoms): 18 to 893 s each on 4 vCPUs (AMD EPYC, Intel Xeon)."]}